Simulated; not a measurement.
{"formula": "Sr2MoO4", "space_group": "I4/mmm", "property": "surface energy and work function", "of": {"face": "(1 1 0)", "terminations": ["half a plane of O, with Sr2MoO2 at 1.39 Å beneath it as cut", "half a plane of O, with Sr2MoO2 at 1.39 Å beneath it as cut"]}, "method": {"name": "r²SCAN on a slab", "program": "dft", "known_error": "In our r²SCAN tests on four faces of Fe and Ni, work functions were 0.25 to 1.0 eV too low, and Fe's mean surface energy matched measurement; other magnets' are untested."}, "notes": ["The slab was started in the crystal's magnetic order, and no other was tried at the face.", "The surface stress is rough: in our test on one face of a metal, it went from 0.8 to 1.9 N/m with the mesh and the thickness.", "The moments are sizes, for each element's outermost atoms, however deep those lie. Each is within a sphere whose radius is about 0.4 of its atom's shortest bond, so a change in that bond at the face changes the value by that alone.", "The cut leaves half of one plane on each side, and a face that ends in a whole plane can have very different values.", "The cut breaks 22.4 Sr–O (2.72 to 2.79 Å) and 5.6 Mo–O (1.95 to 1.99 Å) bonds per nm², for the two new faces together.", "The slab's two sides end in the same planes, but their atoms may lie differently, so its energy and stress are their means, and any pair of numbers has one for each.", "In r²SCAN+U (U = 2.7 eV on Mo) the crystal is a metal. Here it's relaxed and cut without the U, since our slabs can't be started from the orbitals that it fills with one. The slab's d or f electrons may still have settled in other orbitals than the crystal's, which isn't checked directly.", "The slab's atoms weren't shaken in DFT, so any distortion that orders the orbitals at the face may have been missed. In our tests with a U on six faces whose ions have a choice of orbitals, shaking lowered two surface energies, by 12 and 23%.", "The slab is bare and stoichiometric. A learned potential (PET-OMat) chose its cut and starting positions, from which r²SCAN relaxed it, with its middle held. A reconstruction may have been missed, and no other thickness was tried.", "The remaining notes are on the crystal's structure and ground state.", "Without a U, r²SCAN can turn an insulating oxide or halide with moments into a metal.", "r²SCAN can give a metal moments that are too large, or that the real one lacks, and can choose the wrong order."], "caution": "Some of these results are doubtful; see the notes after them.", "structure": {"cell": {"a": 3.934, "c": 12.818}, "sites": [["Sr", "4e", 0, 0, 0.352], ["Mo", "2a", 0, 0, 0], ["O", "4c", 0, 0.5, 0], ["O", "4e", 0, 0, 0.1629]], "relaxed_in": "r²SCAN", "starting_structure": "a calculated one from the Materials Project", "slab": {"atoms": 56, "thickness_A": 11.1, "surface_cell": {"a": 6.99, "b": 10.52, "gamma": 104.1}}}, "values": {"mean_surface_energy_J_per_m2": 1.1, "work_function_eV": null, "mean_tensile_surface_stress_averaged_over_directions_N_per_m": 1.5, "outer_atoms_move_out_from_slab_middle_A": [{"O": -0.19}, {"O": -0.17}], "moment_within_spheres_of_topmost_atoms_μB": [{"Mo": 0.7}, {"Mo": 0.69}], "their_moment_within_spheres_in_the_crystal_μB": [{"Mo": 0.85}, {"Mo": 0.85}]}, "ground_state": {"method": "r²SCAN", "program": "dft", "energy_above_hull_meV_per_atom": 0, "magnetic_order": "antiferromagnetic"}, "notes_on_the_results": {"notes": ["The crystal has next to no gap, but the slab has one of 0.63 eV, and its Fermi level is taken at the middle of that. So its levels are unreliable, and aren't given as values.", "By its gap, even the slab's middle seems to have lost the crystal's carriers. So the surface energy and stress may depend on the slab's thickness, and needn't be a thick crystal's.", "The remaining notes are on the crystal's structure and ground state.", "In its magnetic order, a distortion strains the crystal by up to 1.1%, which is averaged out in the structure that is given."]}, "run_times": {"this_property": ["The learned potential PET-OMat, first guess at the structure, which DFT may not use (14 atoms): 6 s on 4 vCPUs (AMD EPYC).", "The learned potential PET-OMat, screening and relaxations of candidate slabs, 4 runs: from 47 s (at most 96 atoms, 1 face) to 4.8 min (at most 96 atoms, 10 faces) on 16 vCPUs, summing to 9.5 min.", "r²SCAN relaxation in a fixed cell, 4 runs (spin-polarised, cell with vacuum): from 83 s (28 atoms, 50 k-points, 5 steps) to 55 min (56 atoms, 30 k-points, 8 steps) on 16 vCPUs (AMD EPYC), summing to 1.7 h.", "r²SCAN single point, 8 runs (spin-polarised): from 56 s (14 atoms, 1,078 k-points) to 23 min (56 atoms, 70 k-points, cell with vacuum) on 16 vCPUs (AMD EPYC), summing to 56 min.", "r²SCAN single point with band energies (56 atoms, 48 k-points, bands at 17 k-points, spin-polarised, cell with vacuum): 45 min on 16 vCPUs (AMD EPYC).", "Together these used 56 vCPU-hours.", "These runs were for 4 cuts of its faces together."]}}